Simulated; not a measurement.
{"formula": "Sr2Al", "space_group": "C2/m", "property": "plasma frequency and Fermi velocity", "method": {"name": "r²SCAN", "program": "The DFT code and BoltzTraP2 26.3.1", "known_error": "In our tests on 28 metals, its plasma frequencies missed the measured ones by 13% in the median and were mostly too high, most of all in the magnets Fe and FeSn, at 1.7 and 2.6 times the measured."}, "notes": ["BoltzTraP2 interpolated the bands from 324 irreducible k-points. The sums over the Fermi surface are at 300 K, without spin–orbit coupling. The plasma frequency is Drude's, unscreened. All electrons are taken to have one mean free path λ, which isn't calculated. Correlations that make electrons heavier are left out.", "These are the figures of the magnetic order that is given, and can change much with that order."], "structure": {"cell": {"a": 16.877, "b": 4.523, "c": 6.751, "beta": 101.47}, "sites": [["Sr", "4i", 0.0831, 0, 0.2905], ["Sr", "4i", 0.342, 0, 0.1726], ["Al", "4i", 0.2653, 0, 0.6141]], "relaxed_in": "r²SCAN", "starting_structure": "a calculated one from the Alexandria database"}, "values": {"plasma_frequency_eV": 1.49, "rms_fermi_velocity_1e5_m_per_s": 2.76, "resistivity_times_mean_free_path_1e-16_ohm_m2": 66.3, "lowest_plasma_frequency_eV": 1.21, "highest_plasma_frequency_eV": 1.81, "resistivity_times_mean_free_path_along_best_axis_1e-16_ohm_m2": 49.4, "resistivity_times_mean_free_path_along_worst_axis_1e-16_ohm_m2": 85.3}, "ground_state": {"method": "r²SCAN", "program": "dft", "energy_above_hull_meV_per_atom": null, "magnetic_order": "antiferromagnetic"}, "notes_on_the_results": {"notes": ["The plasma frequency is 1.81 eV at 29° from c, 1.38 along b and 1.21 at 18° from [101], with a root mean square of 1.49. On their own k-mesh, these sums have 0.47 states per eV and atom at the Fermi level.", "The resistivity times λ is 49.4 × 10⁻¹⁶ Ω m² at 25° from c, 75.2 along b and 85.3 at 13° from [101], with a harmonic mean of 66.3.", "The remaining notes are on the crystal's structure and ground state.", "Each spin is spread over several atoms or lies between them. The spin density's absolute value adds up to 0.93 μB per formula unit, and the moments within atomic spheres, without their signs, to 0.09. The state that counts as parallel spins has a net moment of 0.20 μB per formula unit, though part of that state's own spin density is opposed, so that its absolute value adds up to 0.78. DFT often gives a metal weak moments that the real one lacks, so this one's may not be real."]}, "run_times": {"this_property": ["r²SCAN single point with band energies (12 atoms, 196 k-points, bands at 52 k-points, spin-polarised): 5.1 min on 4 vCPUs (Intel Xeon).", "r²SCAN single point with band energies, 4 runs (12 atoms, 196 k-points, spin-polarised): from 48 s (bands at 324 k-points) to 3.6 min (bands at 320 k-points) on 16 vCPUs (Intel Xeon), summing to 8.4 min.", "BoltzTraP2, band interpolation and Boltzmann transport, 3 runs (12 atoms, 18 bands): from 2 s (52 irreducible k-points) to 3 s (324 irreducible k-points) on 4 vCPUs (AMD EPYC), summing to 8 s.", "Together these used 2.6 vCPU-hours."]}}